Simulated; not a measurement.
{"formula": "MgSnF4", "space_group": "C2", "property": "Bader charges", "method": {"name": "r²SCAN+rVV10, with Bader's analysis of the density", "program": "our DFT code", "known_error": "In our tests on over 100 crystals, our DFT code's and VASP's mean charges of an element differed by 0.01 e in the median, and by about 0.3 e at most, in perchlorates, where our DFT code's match a calculation with all the electrons."}, "notes": ["Sites are numbered by element in the order of the structure's list, and are given only where an element's atoms differ by 0.05 e or more.", "A Bader charge is not an oxidation state: in a salt it's usually smaller, and in an alloy it also counts how the atoms share the space.", "Our own script averages the atoms' charges, and gives any maximum of the density on a bond between two like atoms of a non-metal or metalloid to those atoms.", "The values leave out spin–orbit coupling.", "The remaining notes are on the crystal's structure and ground state.", "The gap of a halide in r²SCAN+rVV10 is typically 25 to 35% too narrow, by our tests."], "caution": "The crystal's structure or ground state is in some doubt; see the notes after the results.", "structure": {"cell": {"a": 13.095, "b": 5.43, "c": 4.891, "beta": 108.88}, "sites": [["Mg", "2a", 0, 0, 0], ["Mg", "2b", 0, 0.4643, 0.5], ["Sn", "4c", 0.2081, 0.8578, 0.7336], ["F", "4c", 0.0532, 0.7401, 0.7919], ["F", "4c", 0.0644, 0.2241, 0.795], ["F", "4c", 0.1385, 0.0166, 0.327], ["F", "4c", 0.1497, 0.538, 0.476]], "relaxed_in": "r²SCAN+rVV10", "starting_structure": "a calculated one from the Materials Project"}, "values": {"mean_charges_e": {"Mg": 1.8, "Sn": 1.6, "F": -0.85}, "charges_of_unlike_sites_e": {"F1": -0.86, "F2": -0.89, "F3": -0.82, "F4": -0.82}, "mean_basin_volumes_Å3": {"Mg": 4.5, "Sn": 21.2, "F": 14.1}}, "ground_state": {"method": "r²SCAN+rVV10", "program": "our DFT code", "energy_above_hull_meV_per_atom": 45, "magnetic_order": "none"}, "notes_on_the_results": {"notes": ["The remaining notes are on the crystal's structure and ground state.", "Another structure of this formula, one from Alexandria in space group P-1, lies 23 meV per atom below the crystal."]}, "run_times": {"this_property": ["Our DFT code, r²SCAN+rVV10 single point with Bader charges (12 atoms, 243 k-points): 11 s on 16 vCPUs (AMD EPYC)."]}}